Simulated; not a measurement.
{"series": "Core levels after a step on several surfaces: first Hf(NEtMe)₄ binds at X–H and loses NEtMe as HNEtMe; then the grafted group loses NEtMe as HNEtMe to another X–H; and in this step the grafted group loses NEtMe as HNEtMe to another X–H", "what_changes": "the surface", "about": "These values are gathered from the members' own records, and the series may have further members that aren't given here. A pair of members is compared in the methods that have both. The methods disagree on it if two put it in opposite orders, each by more than any stated margin, and it's otherwise too close to tell if one is within that margin. Signs are counted likewise. A percentage is null where the mean size is within the margin. Agreement between methods doesn't show that they're right.", "quantities": [{"quantity": "Hf 4f7/2 binding energy from the clean face's vacuum level, in eV", "methods_and_checks": ["Plane-wave PAW DFT in VASP 6.6.1, as the difference of total energies with and without a core hole, corrected on a surface for the hole's periodic images. Each functional takes the same structure, which r²SCAN+rVV10 in our DFT code relaxed, mostly from a learned potential's proposal. Each element's binding energies are tied to one measured line, so the functionals' agreement on their size shows little, and it's their changes between members that test them. The runs have a frozen core, and on our test molecules r²SCAN's 2p shifts of Al, Si, P and S were on average 6 to 7% larger than all-electron PySCF's, by up to 0.6 eV, and some metals' were off by as large a share or more. A small shift whose initial- and final-state parts nearly cancel can be off by a larger one. A member with unlike atoms of an element gives the sort that its note names. Unless the quantity names an element, that atom can be of another element from one member to the next, as the one that binds comes first. Outside metals each face has its own zero, its vacuum level, so a change of binding energy between faces includes that of their potentials, and spectra wouldn't show it as it stands. Members can differ in their site and coverage, and their own records have the known errors."], "members": [{"member": "amorphous SiO₂ with 4.1 OH per nm²", "note": "4f7/2 of Hf in C3H8HfN, bonded to N, and to 4 O of the surface; its sort is unchecked against measurements", "r²SCAN": 22.44, "HSE06": 22.47, "PBEsol": 22.1}, {"member": "hydroxylated monoclinic HfO₂(-111), with 2.3 terminal OH and 2.3 bridging OH per nm²", "note": "4f7/2 of Hf in C3H8HfN, bonded to N, and to 3 O of the surface; its sort is unchecked against measurements", "r²SCAN": 20.86, "HSE06": 20.87, "PBEsol": 20.55}, {"member": "hydroxylated monoclinic HfO₂(001), with 7.6 bridging OH per nm²", "note": "4f7/2 of Hf in C3H8HfN, bonded to N, and to 4 O of the surface; its sort is unchecked against measurements", "r²SCAN": 20.98, "HSE06": 20.99, "PBEsol": 20.63}, {"member": "hydroxylated α-Al₂O₃(0001), with 15.3 bridging OH per nm²", "note": "4f7/2 of Hf in C3H8HfN, bonded to N, and to 3 O of the surface; its sort is unchecked against measurements", "r²SCAN": 19.61, "HSE06": 19.59, "PBEsol": 19.32}], "agreement": {"margin": 0.1, "all methods": {"on_each_member's_sign": {"agree": 4, "disagree": 0}, "on_each_pair's_order": {"agree": 5, "disagree": 0, "too_close_to_tell": 1}}, "HSE06 against r²SCAN": {"on_each_member's_sign": {"agree": 4, "disagree": 0}, "on_each_pair's_order": {"agree": 6, "disagree": 0}, "mean_difference": 0.0075, "mean_absolute_difference_as_percent_of_the_mean_size": 0.1, "mean_absolute_difference_in_changes_between_members_as_percent_of_their_mean_size": 1.7}, "PBEsol against r²SCAN": {"on_each_member's_sign": {"agree": 4, "disagree": 0}, "on_each_pair's_order": {"agree": 5, "disagree": 0, "too_close_to_tell": 1}, "mean_difference": -0.322, "mean_absolute_difference_as_percent_of_the_mean_size": 1.5, "mean_absolute_difference_in_changes_between_members_as_percent_of_their_mean_size": 2.4}}}, {"quantity": "N 1s binding energy from the clean face's vacuum level, in eV", "methods_and_checks": ["Plane-wave PAW DFT in VASP 6.6.1, as the difference of total energies with and without a core hole, corrected on a surface for the hole's periodic images. Each functional takes the same structure, which r²SCAN+rVV10 in our DFT code relaxed, mostly from a learned potential's proposal. Each element's binding energies are tied to one measured line, so the functionals' agreement on their size shows little, and it's their changes between members that test them. The runs have a frozen core, and on our test molecules r²SCAN's 2p shifts of Al, Si, P and S were on average 6 to 7% larger than all-electron PySCF's, by up to 0.6 eV, and some metals' were off by as large a share or more. A small shift whose initial- and final-state parts nearly cancel can be off by a larger one. A member with unlike atoms of an element gives the sort that its note names. Unless the quantity names an element, that atom can be of another element from one member to the next, as the one that binds comes first. Outside metals each face has its own zero, its vacuum level, so a change of binding energy between faces includes that of their potentials, and spectra wouldn't show it as it stands. Members can differ in their site and coverage, and their own records have the known errors."], "members": [{"member": "amorphous SiO₂ with 4.1 OH per nm²", "note": "1s of N in C3H8HfN, bonded to 2 C and Hf; its sort is unchecked against measurements", "r²SCAN": 403.68, "HSE06": 403.73, "PBEsol": 403.84}, {"member": "hydroxylated monoclinic HfO₂(-111), with 2.3 terminal OH and 2.3 bridging OH per nm²", "note": "1s of N in C3H8HfN, bonded to 2 C and Hf; its sort is unchecked against measurements", "r²SCAN": 402.84, "HSE06": 402.91, "PBEsol": 402.96}, {"member": "hydroxylated monoclinic HfO₂(001), with 7.6 bridging OH per nm²", "note": "1s of N in C3H8HfN, bonded to 2 C and Hf; its sort is unchecked against measurements", "r²SCAN": 402.73, "HSE06": 402.81, "PBEsol": 402.86}, {"member": "hydroxylated α-Al₂O₃(0001), with 15.3 bridging OH per nm²", "note": "1s of N in C3H8HfN, bonded to 2 C and Hf; its sort is unchecked against measurements", "r²SCAN": 401.64, "HSE06": 401.7, "PBEsol": 401.78}], "agreement": {"margin": 0.1, "all methods": {"on_each_member's_sign": {"agree": 4, "disagree": 0}, "on_each_pair's_order": {"agree": 5, "disagree": 0, "too_close_to_tell": 1}}, "HSE06 against r²SCAN": {"on_each_member's_sign": {"agree": 4, "disagree": 0}, "on_each_pair's_order": {"agree": 5, "disagree": 0, "too_close_to_tell": 1}, "mean_difference": 0.065, "mean_absolute_difference_as_percent_of_the_mean_size": 0.0, "mean_absolute_difference_in_changes_between_members_as_percent_of_their_mean_size": 1.6}, "PBEsol against r²SCAN": {"on_each_member's_sign": {"agree": 4, "disagree": 0}, "on_each_pair's_order": {"agree": 5, "disagree": 0, "too_close_to_tell": 1}, "mean_difference": 0.137, "mean_absolute_difference_as_percent_of_the_mean_size": 0.0, "mean_absolute_difference_in_changes_between_members_as_percent_of_their_mean_size": 2.1}}}, {"quantity": "C 1s binding energy from the clean face's vacuum level, in eV", "methods_and_checks": ["Plane-wave PAW DFT in VASP 6.6.1, as the difference of total energies with and without a core hole, corrected on a surface for the hole's periodic images. Each functional takes the same structure, which r²SCAN+rVV10 in our DFT code relaxed, mostly from a learned potential's proposal. Each element's binding energies are tied to one measured line, so the functionals' agreement on their size shows little, and it's their changes between members that test them. The runs have a frozen core, and on our test molecules r²SCAN's 2p shifts of Al, Si, P and S were on average 6 to 7% larger than all-electron PySCF's, by up to 0.6 eV, and some metals' were off by as large a share or more. A small shift whose initial- and final-state parts nearly cancel can be off by a larger one. A member with unlike atoms of an element gives the sort that its note names. Unless the quantity names an element, that atom can be of another element from one member to the next, as the one that binds comes first. Outside metals each face has its own zero, its vacuum level, so a change of binding energy between faces includes that of their potentials, and spectra wouldn't show it as it stands. Members can differ in their site and coverage, and their own records have the known errors."], "members": [{"member": "amorphous SiO₂ with 4.1 OH per nm²", "note": "1s of C in C3H8HfN, bonded to 2 H, N and C; its sort is unchecked against measurements", "r²SCAN": 291.34, "HSE06": 291.39, "PBEsol": 291.35}, {"member": "hydroxylated monoclinic HfO₂(-111), with 2.3 terminal OH and 2.3 bridging OH per nm²", "note": "1s of C in C3H8HfN, bonded to 2 H, N and C; its sort is unchecked against measurements", "r²SCAN": 290.84, "HSE06": 290.9, "PBEsol": 290.8}, {"member": "hydroxylated monoclinic HfO₂(001), with 7.6 bridging OH per nm²", "note": "1s of C in C3H8HfN, bonded to 2 H, N and C; its sort is unchecked against measurements", "r²SCAN": 290.8, "HSE06": 290.87, "PBEsol": 290.77}, {"member": "hydroxylated α-Al₂O₃(0001), with 15.3 bridging OH per nm²", "note": "1s of C in C3H8HfN, bonded to 3 H and N; its sort is unchecked against measurements", "r²SCAN": 289.8, "HSE06": 289.84, "PBEsol": 289.74}], "agreement": {"margin": 0.1, "all methods": {"on_each_member's_sign": {"agree": 4, "disagree": 0}, "on_each_pair's_order": {"agree": 5, "disagree": 0, "too_close_to_tell": 1}}, "HSE06 against r²SCAN": {"on_each_member's_sign": {"agree": 4, "disagree": 0}, "on_each_pair's_order": {"agree": 5, "disagree": 0, "too_close_to_tell": 1}, "mean_difference": 0.055, "mean_absolute_difference_as_percent_of_the_mean_size": 0.0, "mean_absolute_difference_in_changes_between_members_as_percent_of_their_mean_size": 2.1}, "PBEsol against r²SCAN": {"on_each_member's_sign": {"agree": 4, "disagree": 0}, "on_each_pair's_order": {"agree": 5, "disagree": 0, "too_close_to_tell": 1}, "mean_difference": -0.03, "mean_absolute_difference_as_percent_of_the_mean_size": 0.0, "mean_absolute_difference_in_changes_between_members_as_percent_of_their_mean_size": 4.7}}}, {"quantity": "shift from the substrate's own line, of a surface atom that the species has changed, in eV", "methods_and_checks": ["Plane-wave PAW DFT in VASP 6.6.1, as the difference of total energies with and without a core hole, corrected on a surface for the hole's periodic images. Each functional takes the same structure, which r²SCAN+rVV10 in our DFT code relaxed, mostly from a learned potential's proposal. Each element's binding energies are tied to one measured line, so the functionals' agreement on their size shows little, and it's their changes between members that test them. The runs have a frozen core, and on our test molecules r²SCAN's 2p shifts of Al, Si, P and S were on average 6 to 7% larger than all-electron PySCF's, by up to 0.6 eV, and some metals' were off by as large a share or more. A small shift whose initial- and final-state parts nearly cancel can be off by a larger one. A member with unlike atoms of an element gives the sort that its note names. Unless the quantity names an element, that atom can be of another element from one member to the next, as the one that binds comes first. Outside metals each face has its own zero, its vacuum level, so a change of binding energy between faces includes that of their potentials, and spectra wouldn't show it as it stands. Members can differ in their site and coverage, and their own records have the known errors."], "members": [{"member": "amorphous SiO₂ with 4.1 OH per nm²", "note": "1s of surface O bonded to Si, and to Hf of the species; its sort is unchecked against measurements", "r²SCAN": -1.26, "HSE06": -1.21, "PBEsol": -1.14}, {"member": "hydroxylated monoclinic HfO₂(-111), with 2.3 terminal OH and 2.3 bridging OH per nm²", "note": "1s of surface O bonded to Hf, and to Hf of the species; its sort is unchecked against measurements", "r²SCAN": -0.38, "HSE06": -0.38, "PBEsol": -0.4}, {"member": "hydroxylated monoclinic HfO₂(001), with 7.6 bridging OH per nm²", "note": "1s of surface O bonded to 2 Hf, and to Hf of the species; the mean of 2 at -0.24 and 1 at 0.35 in r²SCAN; its sort is unchecked against measurements", "r²SCAN": -0.04, "HSE06": -0.01, "PBEsol": -0.03}, {"member": "hydroxylated α-Al₂O₃(0001), with 15.3 bridging OH per nm²", "note": "1s of surface O bonded to 2 Al, and to Hf of the species; its sort is unchecked against measurements", "r²SCAN": -0.03, "HSE06": 0.02, "PBEsol": -0.01}], "agreement": {"margin": 0.1, "all methods": {"on_each_member's_sign": {"agree": 2, "disagree": 0, "too_close_to_tell": 2}, "on_each_pair's_order": {"agree": 5, "disagree": 0, "too_close_to_tell": 1}}, "HSE06 against r²SCAN": {"on_each_member's_sign": {"agree": 2, "disagree": 0, "too_close_to_tell": 2}, "on_each_pair's_order": {"agree": 5, "disagree": 0, "too_close_to_tell": 1}, "mean_difference": 0.0325, "mean_absolute_difference_as_percent_of_the_mean_size": 7.6, "mean_absolute_difference_in_changes_between_members_as_percent_of_their_mean_size": 4.2}, "PBEsol against r²SCAN": {"on_each_member's_sign": {"agree": 2, "disagree": 0, "too_close_to_tell": 2}, "on_each_pair's_order": {"agree": 5, "disagree": 0, "too_close_to_tell": 1}, "mean_difference": 0.0325, "mean_absolute_difference_as_percent_of_the_mean_size": 9.9, "mean_absolute_difference_in_changes_between_members_as_percent_of_their_mean_size": 10.7}}}]}